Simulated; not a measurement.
{"title": "Selective deposition: the packing of a layer of SiMe₂(tBu)(NMe₂) [(tert-butyl)(dimethylamino)dimethylsilane] on bare Cu(111)", "series": [{"series": "Selective deposition: a layer of SiMe₂(tBu)(NMe₂) [(tert-butyl)(dimethylamino)dimethylsilane] on each surface", "what_changes": "the surface"}, {"series": "Selective deposition: a layer of each inhibitor on bare Cu(111)", "what_changes": "the inhibitor"}], "layer": "a layer of SiC₈H₂₀N from SiMe₂(tBu)(NMe₂), held by C–Cu bonds", "equation": "SiMe₂(tBu)(NMe₂) → SiC₈H₂₀N* + ½ H₂", "notation": "A star marks what is bound to the surface.", "method": {"slab": "The slab was cut from the bulk crystal, with 4 atomic layers. The lowest 2 are held at the bulk's places. Its pattern was then repeated in a wider cell. For this record DFT relaxed all but the 54 held atoms of the slab's 108 (Cu₁₀₈), in a periodic cell of 13.08 by 13.08 Å at 120° (1.48 nm²) that is 27.5 Å high.", "dft": "Plane-wave PAW DFT, with a cutoff of 510 eV (around which the plane waves fade out), a 2×2 mesh of k-points shifted from Γ by 0.5 and 0.5 of a step, Gaussian smearing of 0.2 eV and a dipole correction. Each gas is one molecule in a box, at the same cutoff. Structures were converged on r²SCAN+rVV10's own forces, nearly always to 0.04 eV/Å, and to 0.1 unless a doubt says otherwise, by our optimiser, in which a learned potential only chooses the next point. Each energy is then a single point with a search for lower electronic states, magnetic ones included. The values in optB88-vdW, rev-vdW-DF2 and RPBE are such single points on r²SCAN+rVV10's structures, and not those methods' own minima or saddles. RPBE has no dispersion term, so can put a state that dispersion binds, as it does a large adsorbed molecule, far too high.", "form": "Its form is the product of a first reaction on the clean face: scission of one of its C–H bonds. The hydrogen that it leaves on the face is taken to go as H₂, with no barrier calculated. The fragment may well go on to lose more, which this layer leaves out.", "search": "Molecules were added one at a time, from 501 starts in all, which the potential PET-MAD (PET-MAD-S 1.6, learned from r²SCAN without spin), with D3(BJ) added, relaxed and ranked. The molecules could change their sites, and evenly spaced starts were tried too. The best were also annealed from 450 K with a second learned potential. At each listed coverage DFT took a few steps from the best few of each search, and relaxed the lowest. A lower packing may exist."}, "known_errors": ["This method's transition states missed our check against measurements: r²SCAN+rVV10 put 18 of 19, mostly of small molecules on silicon and metals, lower against the gas than experiments do, and was off by 0.38 eV on average (76% of their mean size, or 3.7 decades in a rate at 250 °C), and rev-vdW-DF2 by 0.30 eV (59%). A second check judged r²SCAN+rVV10's mean errors by pass marks that we fixed beforehand. Its measurements are mostly of small molecules, and its desorptions mostly of weakly bound ones, near 200 K. The 55 free-energy barriers to desorption from metals were 22% off, mostly too high, which passes, but is no better than guessing one value for all (rev-vdW-DF2 was 30% off, mostly too low, and misses). Without Au and Ag r²SCAN+rVV10's error is 32%, which would miss. The 31 on bare oxides and graphite were 18% off, which passes (rev-vdW-DF2 was 29% off, and misses). The 20 prefactors of desorption were 1.5 decades off, mostly too high, which only just passes, but is no better than guessing one value for all. The 16 free-energy barriers to a first reaction on metals were 26% off, mostly too low, which misses (rev-vdW-DF2 was 26% off, mostly too low, and misses). The 14 free-energy barriers to a layer's decomposition on metals were 51% off, mostly too high, which misses, and is no better than guessing one value for all (rev-vdW-DF2 was 50% off, and misses). The worst was four times too high, in a perfect layer that left its fragments no free site, and 3 more layers gave no value. The 10 chances that a precursor reacts at a collision were 4.2 decades off, too high in 8, which misses, and is no better than guessing one value for all (rev-vdW-DF2 was 4.0 decades off, too high in 8, and misses). About half of those references are our estimates from the dose that saturates a face, whereas the calculation is for its best site. The 12 chances that H₂ or CH₄ reacts at a collision with a metal were 1.6 decades off, too high in 12, which passes (rev-vdW-DF2 was 1.0 decades off, too high in 10, and passes). The 43 full layers' densities were 27% off, which misses. On metals the outcome was right for 42 of 43 molecules that react on heating, and 18 of 27 that leave whole, which misses. Another 5 of its slowest cases hadn't ended. No rate was checked for a precursor of Mo, Ru or Hf, on a native oxide, or for any precursor on a layer.", "Of 30 random early layers that were searched again, twice as hard and from another seed, 28 (nine on conductors) were compared in r²SCAN+rVV10, as the other two had since been given another form. The full layer's count changed in 10 (36%), by one molecule in seven and by two in three, so its density is rough. At the same coverage the mean energy of adding moved by 0.05 eV on average (4% of its mean size), either way. The first molecule's moved by over 0.1 eV in five, and by 0.69 eV (32%) at most.", "Every molecule takes one form, that of the first on the clean face, and counts only if it lies about as close to the face as that. Later reactions, such as further bonds to the face or cross-links, are left out, as are the barriers to adding each molecule. The cell holds a whole number of molecules, so the density comes in steps of 0.67 per nm². A real layer has disorder and gaps that so small a cell can't show.", "Energies are electronic ones, extrapolated to no smearing, with no zero-point, thermal or entropy terms and no spin–orbit coupling. They hold for this slab and coverage, and the slab's size wasn't varied for this case.", "These are calculated steps on ideal slabs, and no forecast of whether or where a film grows, even where the methods agree. A rule that we built on such steps called 22 of 50 published cases of selective deposition rightly (44%), where always saying “no selectivity” gets 25."], "coverages": {"about": "An energy of adding is the equation's, for each molecule that was added since the row before, and is negative where that is favourable. Heights are those of each molecule's top atom above the clean face's four highest heavy atoms. The hidden share and the widest opening (a circle's diameter) are of the molecules' van der Waals spheres, seen from straight above. The spacing is the mean distance to the nearest molecule's foot. Charges are Bader's, for each molecule's largest fragment. All but the energies are r²SCAN+rVV10's.", "in_order": [{"molecules": 0, "per_nm2": 0.0, "dipole_e_Å": 0.01, "work_function_eV": 4.95}, {"molecules": 1, "per_nm2": 0.7, "energy_of_adding_eV": {"r²SCAN+rVV10": -0.02, "rev-vdW-DF2": 0.16, "optB88-vdW": 0.01, "RPBE": 1.51}, "bonds_to_the_face": {"C–Cu": {"for_each_molecule": 1.0, "mean_Å": 2.14}}, "heights_Å": [6.8], "spacing_Å": 13.1, "hidden_share": 0.34, "widest_opening_Å": 7.3, "charge_e": 0.09, "dipole_e_Å": 0.85, "work_function_eV": 3.91}, {"molecules": 2, "per_nm2": 1.3, "bonds_to_the_face": {"C–Cu": {"for_each_molecule": 1.5, "mean_Å": 2.18}, "N–Cu": {"for_each_molecule": 0.5, "mean_Å": 2.2}}, "heights_Å": [6.1, 6.9], "spacing_Å": 5.8, "hidden_share": 0.66, "widest_opening_Å": 5.9, "charge_e": -0.17, "dipole_e_Å": 1.21, "work_function_eV": 3.48}, {"molecules": 3, "per_nm2": 2.0, "bonds_to_the_face": {"C–Cu": {"for_each_molecule": 1.7, "mean_Å": 2.19}, "N–Cu": {"for_each_molecule": 0.7, "mean_Å": 2.29}}, "heights_Å": [6.2, 6.9, 7.3], "spacing_Å": 5.7, "hidden_share": 0.92, "widest_opening_Å": 1.4, "charge_e": -0.26, "dipole_e_Å": 1.39, "work_function_eV": 3.26}, {"molecules": 4, "per_nm2": 2.7, "is": "the full layer", "bonds_to_the_face": {"C–Cu": {"for_each_molecule": 1.0, "mean_Å": 2.12}}, "heights_Å": [7.9, 8.0, 8.0, 8.0], "spacing_Å": 6.0, "hidden_share": 0.99, "widest_opening_Å": 0.3, "charge_e": -0.08, "dipole_e_Å": 1.41, "work_function_eV": 3.22}, {"molecules": 5, "per_nm2": 3.4, "is": "one more than the full layer", "bonds_to_the_face": {"C–Cu": {"for_each_molecule": 1.2, "mean_Å": 2.15}}, "heights_Å": [7.7, 7.8, 8.4, 8.4, 8.5], "spacing_Å": 4.1, "hidden_share": 0.99, "widest_opening_Å": 0.6, "charge_e": -0.18, "dipole_e_Å": 1.35, "work_function_eV": 3.3}]}, "full_layer": {"criterion": "By our own criterion the layer is full once further molecules would each gain over 0.5 eV less than the first, on average. That is the least limit that we use.", "molecules": 4, "per_nm2": 2.7, "count_by_each_method_among_the_listed_coverages": {"r²SCAN+rVV10": 4, "rev-vdW-DF2": 4, "optB88-vdW": 4, "RPBE": 1}}, "values": [{"quantity": "the energy of adding the first molecule", "eV": {"r²SCAN+rVV10": -0.02, "rev-vdW-DF2": 0.16, "optB88-vdW": 0.01, "RPBE": 1.51}, "agreement": "The slab's 3 methods with dispersion lie on both sides of zero, and span 0.18 eV."}, {"quantity": "the mean energy of adding a molecule, up to the full layer", "eV": {"r²SCAN+rVV10": -0.03, "rev-vdW-DF2": 0.13, "optB88-vdW": -0.14, "RPBE": 1.98}, "agreement": "The slab's 3 methods with dispersion disagree on the sign, and span 0.27 eV."}], "notes": ["On a 3×3 mesh of k-points, r²SCAN+rVV10 moves the first molecule's energy by -0.01 eV.", "On a 3×3 mesh of k-points, r²SCAN+rVV10 moves the full layer's mean energy by -0.01 eV."], "structure": {"about": "The full layer as r²SCAN+rVV10 relaxed it, in Å, without the hydrogens on carbon. The vacuum lies along +z.", "cell_in_the_plane": [[13.08, 0.0], [-6.54, 11.33]], "molecules": ["Si -2.69 5.41 16.34; C -0.92 5.61 15.82; C -3.23 3.64 16.06; C -2.13 7.08 18.63; C -2.91 5.82 18.19; C -2.34 4.63 18.99; C -4.39 5.99 18.53; C -4.53 5.98 14.31; N -3.70 6.44 15.34; C -3.52 7.87 15.36", "Si 13.39 -0.35 16.35; C 15.20 -0.22 15.92; C 12.73 -2.06 16.03; C 13.61 1.50 18.52; C 13.10 0.10 18.18; C 13.87 -0.92 19.04; C 11.61 0.02 18.51; C 11.47 0.39 14.46; N 12.52 0.76 15.30; C 13.06 2.08 15.09", "Si 3.85 5.18 16.36; C 5.62 5.56 15.91; C 3.46 3.37 16.15; C 4.04 7.07 18.54; C 3.50 5.68 18.17; C 4.21 4.65 19.06; C 2.00 5.63 18.45; C 1.99 5.42 14.28; N 2.80 6.04 15.26; C 2.91 7.47 15.14", "Si 6.84 -0.23 16.33; C 8.67 -0.21 15.98; C 6.18 -1.93 15.99; C 5.01 0.09 18.46; C 6.51 0.22 18.15; C 6.95 1.65 18.49; C 7.29 -0.76 19.04; C 5.03 0.59 14.35; N 6.07 0.91 15.24; C 6.65 2.21 15.09"], "atoms_of_the_face_that_they_are_bonded_to": "Cu 2.87 5.06 12.38; Cu 5.11 1.18 12.33; Cu -3.69 6.24 12.37; Cu 11.67 0.03 12.39"}, "notes_on_the_results": {"doubts": ["By r²SCAN+rVV10 this form wouldn't be taken up in 100 s at 100 Pa and then stay for a second, between 100 and 300 °C, so the layer may not form.", "At 200 °C, with the inhibitor at 100 Pa and what it gives off at 0.1 Pa, this layer's free energy is about 1.9 eV a cell above that of the clean face, by r²SCAN+rVV10 and a lone molecule's thermal terms. So it would fill only with more of the inhibitor, or less of that gas."]}, "run_times": ["search for a layer's packing with the learned potential PET-MAD and D3(BJ), 5 runs (138 to 258 atoms): 358 to 1,102 s each on 32 vCPUs (Intel Xeon).", "r²SCAN+rVV10 relaxation, with the learned potential PET-MAD choosing the steps, 3 runs (108 to 198 atoms): 111 to 494 s each on 16 vCPUs (AMD EPYC, Intel Xeon).", "r²SCAN+rVV10 single point, with a search for lower electronic states, 8 runs (108 to 258 atoms): 935 to 2,354 s each on 16 vCPUs (AMD EPYC, Intel Xeon).", "anneals by molecular dynamics, and relaxations with a learned potential, and not DFT, 5 runs (138 to 258 atoms): 48 to 78 s each on one shared H100.", "r²SCAN+rVV10 start of a relaxation, with the learned potential PET-MAD choosing the steps, 23 runs (138 to 258 atoms): 308 to 859 s each on 16 vCPUs (Intel Xeon).", "r²SCAN+rVV10 relaxation of a molecule in the DFT code, with the learned potential PET-MAD choosing the steps, 2 runs (2 to 31 atoms): 13 to 55 s each on 8 vCPUs (AMD EPYC).", "r²SCAN+rVV10 single point of a molecule in the DFT code, with a search for lower electronic states, 2 runs (2 to 31 atoms): 14 to 62 s each on 8 vCPUs (AMD EPYC).", "search for a layer's weakest molecule with the learned potential PET-MAD and D3(BJ) (228 atoms): 131 s on 16 vCPUs (Intel Xeon).", "rev-vdW-DF2 single point, with a search for lower electronic states, 7 runs (108 to 258 atoms): 425 to 1,416 s each on 16 vCPUs (AMD EPYC, Intel Xeon).", "optB88-vdW single point, with a search for lower electronic states, 7 runs (108 to 258 atoms): 437 to 1,348 s each on 16 vCPUs (AMD EPYC, Intel Xeon).", "RPBE single point, with a search for lower electronic states, 7 runs (108 to 258 atoms): 523 to 1,014 s each on 16 vCPUs (AMD EPYC, Intel Xeon).", "rev-vdW-DF2 single point of a molecule in the DFT code, with a search for lower electronic states, 2 runs (2 to 31 atoms): 14 to 37 s each on 8 vCPUs (AMD EPYC).", "optB88-vdW single point of a molecule in the DFT code, with a search for lower electronic states, 2 runs (2 to 31 atoms): 14 to 38 s each on 8 vCPUs (AMD EPYC).", "RPBE single point of a molecule in the DFT code, with a search for lower electronic states, 2 runs (2 to 31 atoms): 7 to 22 s each on 8 vCPUs (AMD EPYC).", "r²SCAN+rVV10 single point, with a search for lower electronic states, 3 runs (108 to 228 atoms): 738 to 2,111 s each on 32 vCPUs (AMD EPYC, Intel Xeon)."]}